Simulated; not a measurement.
{"formula": "Li2NiW2O8", "space_group": "P-1", "property": "electric field gradients and quadrupole couplings", "method": {"name": "r²SCAN+U (U = 2.4 eV on Ni and 3 eV on W)", "program": "our DFT code", "known_error": "In our tests on 74 crystals, none a known magnet or with a U, 83 quadrupole couplings lay typically 10% from the measured ones, but small ones can be far off, and in four salts with nearly degenerate d orbitals Fe's Mössbauer splittings were mostly 1.6 to 3 times too large."}, "notes": ["The gradients are for atoms at rest. Vzz is the tensor's principal value of largest size. A coupling is the size of eQVzz/h, for the isotope's tabulated quadrupole moment Q (Stone, IAEA, INDC(NDS)-0833, 2021). A site's number counts its element's sites in the structure's order.", "Spin–orbit coupling is left out, which can move the gradients at and beside W. In our tests it moved some heavy elements' by next to nothing, and Bi's in Bi₂Se₃ by over half.", "The gradient at Ni is less sure than the known error says. In our repeats of gradients over 0.3 × 10²¹ V/m² that passed our other checks, our DFT code's and VASP's sizes differed by over a quarter at 17 of 48 sites of Ni and 12 of 44 of Ir, against 4% of all others.", "We haven't compared a gradient at W with measurement, so the known error doesn't cover it.", "The gradients are those of the magnetic state, whose order, uneven filling of the orbitals or slight distortion can give a site a gradient or an asymmetry that the structure's symmetry forbids. Where it makes a site's atoms differ, the largest is given. An NQR line leaves out the hyperfine field of that order, which would split it.", "The remaining notes are on the crystal's structure and ground state.", "In our tests on oxides of divalent Mn or Ni, the gap in r²SCAN with a U was mostly too narrow, by up to 1.8 eV.", "r²SCAN+U can choose the wrong magnetic order, or give one to a crystal that really has none."], "caution": "Some of these results are doubtful; see the notes after them.", "structure": {"cell": {"a": 4.904, "b": 5.595, "c": 5.825, "alpha": 108.88, "beta": 91.48, "gamma": 115.45}, "sites": [["Li", "2i", 0.4684, 0.9315, 0.2549], ["Ni", "1a", 0, 0, 0], ["W", "2i", 0.2372, 0.4661, 0.6679], ["O", "2i", 0.012, 0.7526, 0.1883], ["O", "2i", 0.0484, 0.7211, 0.6683], ["O", "2i", 0.457, 0.2752, 0.5425], ["O", "2i", 0.466, 0.241, 0.0769]], "relaxed_in": "r²SCAN+U (U = 2.4 eV on Ni and 3 eV on W)", "starting_structure": "a measured one from the Crystallography Open Database"}, "values": {"sites": {"Li": {"Vzz_1e21_V_per_m2": -0.06, "asymmetry": 0.88, "Vzz_axis": "towards a neighbouring O", "isotope": "7Li", "quadrupole_coupling_size_MHz": 0.058, "highest_NQR_line_MHz": 0.033}, "Ni": {"Vzz_1e21_V_per_m2": 2.49, "asymmetry": 0.82, "isotope": "61Ni", "quadrupole_coupling_size_MHz": 9.74, "highest_NQR_line_MHz": 5.39}, "W": {"Vzz_1e21_V_per_m2": 23.1, "asymmetry": 0.49}, "O1": {"Vzz_1e21_V_per_m2": 2.73, "asymmetry": 0.52, "isotope": "17O", "quadrupole_coupling_size_MHz": 1.69, "highest_NQR_line_MHz": 0.485}, "O2": {"Vzz_1e21_V_per_m2": -4.55, "asymmetry": 0.19, "isotope": "17O", "quadrupole_coupling_size_MHz": 2.81, "highest_NQR_line_MHz": 0.838}, "O3": {"Vzz_1e21_V_per_m2": -2.45, "asymmetry": 0.42, "isotope": "17O", "quadrupole_coupling_size_MHz": 1.52, "highest_NQR_line_MHz": 0.441}, "O4": {"Vzz_1e21_V_per_m2": 3.52, "asymmetry": 0.38, "isotope": "17O", "quadrupole_coupling_size_MHz": 2.18, "highest_NQR_line_MHz": 0.637}}}, "ground_state": {"method": "r²SCAN+U", "program": "our DFT code", "energy_above_hull_meV_per_atom": 0, "magnetic_order": "antiferromagnetic"}, "notes_on_the_results": {"notes": ["Where the asymmetry is near 1, Vzz's sign and axis say little."]}, "run_times": {"this_property": ["Our DFT code, r²SCAN+U single point with electric field gradients (26 atoms, 168 k-points, spin-polarised): 79 s on 16 vCPUs (AMD EPYC)."]}}